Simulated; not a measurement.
{"formula": "C13H4O2S5", "space_group": "P-1", "property": "orbital make-up of the electronic states", "method": {"name": "r²SCAN+rVV10, with Löwdin's projections of the states", "program": "our DFT code", "known_error": "In our tests on 61 crystals, our DFT code and VASP agreed within 0.05 eV on a centre and 1 point on a share nine times in ten, but another choice of orbitals often changes a share by 10 to 60% of itself, and typically moves a centre by 0.1 eV, or by 0.3 for an early metal's d and 0.7 for a metal's p."}, "notes": ["Our DFT code projects the states on free atoms' orbitals, made orthogonal by Löwdin's method, and our own script averages over energy, so counts and shares are approximate.", "A shell's centre is the mean energy of the middle 80% of its filled states, over all its element's atoms, and its marks are the means around their 10% and 90% points. Its count includes its share of the bonds, so a formally empty shell has one too.", "Energies are from the valence-band top, and states are counted down to −12 eV. A shell may have gaps between its marks, so its centre is a mean and needn't be a level. Weight in a distant band can pull a mark far out, and the centre too.", "The shares of the highest filled and the lowest empty state are means over any states that are degenerate with them. Those within 0.3 eV can differ, since a flatter band nearby can outweigh that state.", "The rest of the states lies in shells that aren't named, such as most elements' outer s, or in no orbital, as between the atoms."], "caution": "Some of these results are doubtful; see the notes after them.", "structure": {"cell": {"a": 7.631, "b": 7.574, "c": 12.131, "alpha": 79.18, "beta": 89.59, "gamma": 65.24}, "sites": [["C", "2i", 0.0423, 0.1374, 0.1267], ["C", "2i", 0.0592, 0.184, 0.0117], ["C", "2i", 0.0678, 0.5907, 0.1769], ["C", "2i", 0.0867, 0.6472, 0.0556], ["C", "2i", 0.1119, 0.2833, 0.777], ["C", "2i", 0.1187, 0.7415, 0.8256], ["C", "2i", 0.2319, 0.054, 0.9628], ["C", "2i", 0.2427, 0.1446, 0.5924], ["C", "2i", 0.2499, 0.1171, 0.8414], ["C", "2i", 0.2487, 0.5278, 0.0072], ["C", "2i", 0.2646, 0.5749, 0.8923], ["C", "2i", 0.2989, 0.8647, 0.4809], ["C", "2i", 0.3777, 0.977, 0.6569], ["H", "2i", 0.1556, 0.0069, 0.1783], ["H", "2i", 0.1299, 0.7775, 0.7358], ["H", "2i", 0.3605, 0.3975, 0.0597], ["H", "2i", 0.3905, 0.4803, 0.855], ["O", "2i", 0.1904, 0.4426, 0.2377], ["O", "2i", 0.3585, 0.9029, 0.0188], ["S", "2i", 0.1358, 0.3722, 0.6354], ["S", "2i", 0.1571, 0.1175, 0.4672], ["S", "2i", 0.2914, 0.7389, 0.3858], ["S", "2i", 0.4446, 0.7589, 0.6065], ["S", "2i", 0.4658, 0.9628, 0.7925]], "relaxed_in": "r²SCAN+rVV10", "starting_structure": "a measured one from the Crystallography Open Database"}, "values": {"filled_shells": {"C 2p": {"electrons_per_atom": 2.5, "centre_eV": -5.67, "lower_mark_eV": -10.0, "upper_mark_eV": -2.0}, "H 1s": {"electrons_per_atom": 0.7, "centre_eV": -6.31, "lower_mark_eV": -10.3, "upper_mark_eV": -3.9}, "O 2p": {"electrons_per_atom": 4.5, "centre_eV": -4.24, "lower_mark_eV": -7.4, "upper_mark_eV": -1.5}, "S 3p": {"electrons_per_atom": 3.8, "centre_eV": -3.61, "lower_mark_eV": -7.8, "upper_mark_eV": -0.6}}, "shares_within_0.3_eV_of_the_valence_band_top_percent": {"S 3p": 71, "C 2p": 25, "O 2p": 1, "the rest": 3}, "shares_within_0.3_eV_of_the_conduction_band_bottom_percent": {"C 2p": 60, "O 2p": 30, "S 3p": 7, "the rest": 3}, "shares_of_the_highest_filled_state_percent": {"S 3p": 74, "C 2p": 23, "O 2p": 1, "the rest": 3}, "shares_of_the_lowest_empty_state_percent": {"C 2p": 58, "O 2p": 32, "S 3p": 7, "the rest": 3}}, "ground_state": {"method": "r²SCAN+rVV10", "program": "our DFT code", "energy_above_hull_meV_per_atom": 307, "magnetic_order": "none"}, "notes_on_the_results": {"notes": ["What a shell has below the lowest energy that is counted, as in the 2s bands of N, O and F, is left out, so its count can be short. That limit may run through a band here, so the marks and centres of H 1s may depend on it.", "The remaining notes are on the crystal's structure and ground state.", "Its volume ends 6% smaller than in the measured structure from which it began. The calculation leaves out thermal and zero-point expansion.", "In our tests on crystals of molecules, so narrow a gap in r²SCAN+rVV10 was typically 25 to 40% narrower than HSE06's, which may itself be too narrow."]}, "run_times": {"this_property": ["Our DFT code, r²SCAN+rVV10 single point with density of states (48 atoms, 75 k-points, 360-point k-mesh for the density of states): 2.4 min on 16 vCPUs (AMD EPYC)."]}}